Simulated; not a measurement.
{"formula": "Mg6PdGa3", "space_group": "P2_1/m", "property": "plasma frequency and Fermi velocity", "method": {"name": "r²SCAN", "program": "The DFT code and BoltzTraP2 26.3.1", "known_error": "In our tests on 28 metals, its plasma frequencies missed the measured ones by 13% in the median and were mostly too high, most of all in the magnets Fe and FeSn, at 1.7 and 2.6 times the measured."}, "notes": ["BoltzTraP2 interpolated the bands from 9246 irreducible k-points. The sums over the Fermi surface are at 300 K, without spin–orbit coupling. The plasma frequency is Drude's, unscreened. All electrons are taken to have one mean free path λ, which isn't calculated. Correlations that make electrons heavier are left out."], "structure": {"cell": {"a": 7.972, "b": 4.744, "c": 10.56, "beta": 112.41}, "sites": [["Mg", "2e", 0.0051, 0.25, 0.3358], ["Mg", "2e", 0.2324, 0.25, 0.1409], ["Mg", "2e", 0.3954, 0.25, 0.9237], ["Mg", "2e", 0.5485, 0.25, 0.6921], ["Mg", "2e", 0.7483, 0.25, 0.5094], ["Mg", "2e", 0.986, 0.25, 0.8379], ["Pd", "2e", 0.3685, 0.25, 0.4168], ["Ga", "2e", 0.1718, 0.25, 0.629], ["Ga", "2e", 0.6175, 0.25, 0.2251], ["Ga", "2e", 0.7985, 0.25, 0.0269]], "relaxed_in": "r²SCAN", "starting_structure": "a calculated one from the Alexandria database"}, "values": {"plasma_frequency_eV": 4.23, "rms_fermi_velocity_1e5_m_per_s": 6.86, "resistivity_times_mean_free_path_1e-16_ohm_m2": 20.3, "lowest_plasma_frequency_eV": 3.89, "highest_plasma_frequency_eV": 4.5, "resistivity_times_mean_free_path_along_best_axis_1e-16_ohm_m2": 17.4, "resistivity_times_mean_free_path_along_worst_axis_1e-16_ohm_m2": 23.8}, "ground_state": {"method": "r²SCAN", "program": "dft", "energy_above_hull_meV_per_atom": 49, "magnetic_order": "none"}, "notes_on_the_results": {"notes": ["The plasma frequency is 4.50 eV along b, 4.27 at 4° from c and 3.89 at 4° from the normal to the bc plane, with a root mean square of 4.23. On their own k-mesh, these sums have 0.27 states per eV and atom at the Fermi level.", "The resistivity times λ is 17.4 × 10⁻¹⁶ Ω m² along b, 20.6 at 7° from c and 23.8 at 7° from the normal to the bc plane, with a harmonic mean of 20.3."]}, "run_times": {"this_property": ["r²SCAN single point with band energies, 19 runs (20 atoms, 120 k-points): from 28 s (bands at 320 k-points) to 3.7 min (bands at 1,321 k-points) on 16 vCPUs, summing to 30 min.", "BoltzTraP2, band interpolation and Boltzmann transport, 4 runs (20 atoms): from 5 s (10 bands, 63 irreducible k-points) to 12 s (9 bands, 1,180 irreducible k-points) on 4 vCPUs (AMD EPYC), summing to 32 s.", "BoltzTraP2, band interpolation and Boltzmann transport, 2 runs (20 atoms, 10 bands): 24 s (3,382 irreducible k-points) and 4.3 min (9,246 irreducible k-points) on 32 vCPUs (AMD EPYC).", "Together these used 11 vCPU-hours."]}}